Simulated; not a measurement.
{"formula": "BaCu3Ga2", "space_group": "Cmcm", "property": "orbital make-up of the electronic states", "method": {"name": "r²SCAN, with Löwdin's projections of the states", "program": "our DFT code", "known_error": "In our tests on 61 crystals, our DFT code and VASP agreed within 0.05 eV on a centre and 1 point on a share nine times in ten, but another choice of orbitals often changes a share by 10 to 60% of itself, and typically moves a centre by 0.1 eV, or by 0.3 for an early metal's d and 0.7 for a metal's p."}, "notes": ["Our DFT code projects the states on free atoms' orbitals, made orthogonal by Löwdin's method, and our own script averages over energy, so counts and shares are approximate.", "A shell's centre is the mean energy of the middle 80% of its filled states, over all its element's atoms, and its marks are the means around their 10% and 90% points. Its count includes its share of the bonds, so a formally empty shell has one too.", "Energies are from the Fermi level, and states are counted down to −12 eV, or −17 for Ba 5p, Ga 4s and Ga 4p. A shell may have gaps between its marks, so its centre is a mean and needn't be a level. Weight in a distant band can pull a mark far out, and the centre too.", "Densities of states are of both spins, and are converged to about 5%, except beside narrow peaks and in dips. Those at the Fermi level are averaged over about 0.1 eV, so beside a steep edge they take in its tail.", "The rest of the states lies in shells that aren't named, such as most elements' outer s, or in no orbital, as between the atoms. Most metals' empty p shells aren't projected on, so their neighbours' counts and shares take in part of that weight.", "The empty d shell of Ba is projected on for the shares, and not for the counts.", "The d shell of Ba is wide enough to take in part of the neighbours' states, so its weight at the Fermi level can be too high.", "These states are calculated without spin–orbit coupling, which would split Ba 5p."], "structure": {"cell": {"a": 10.485, "b": 7.993, "c": 5.266}, "sites": [["Ba", "4c", 0, 0.1679, 0.25], ["Cu", "4c", 0, 0.578, 0.25], ["Cu", "8g", 0.1999, 0.7703, 0.25], ["Ga", "8e", 0.302, 0, 0]], "relaxed_in": "r²SCAN", "starting_structure": "a calculated one from the Alexandria database"}, "values": {"filled_shells": {"Ba 5p": {"electrons_per_atom": 6.0, "centre_eV": -13.76, "lower_mark_eV": -14.1, "upper_mark_eV": -12.9}, "Cu 3d": {"electrons_per_atom": 9.7, "centre_eV": -3.17, "lower_mark_eV": -3.9, "upper_mark_eV": -2.4}, "Ga 4s": {"electrons_per_atom": 1.3, "centre_eV": -6.84, "lower_mark_eV": -9.4, "upper_mark_eV": -1.9}, "Ga 4p": {"electrons_per_atom": 2.9, "centre_eV": -3.15, "lower_mark_eV": -7.5, "upper_mark_eV": -0.4}}, "states_at_the_fermi_level_per_eV_per_atom": 0.44, "mean_states_per_eV_per_atom_in_ranges_from_the_fermi_level": {"−1.5 to 0 eV": 0.38, "−0.3 to 0 eV": 0.45, "0 to 0.3 eV": 0.4, "0 to 1.5 eV": 0.32}, "shares_at_the_fermi_level_percent": {"Ga 4p": 37, "Ba 5d": 30, "Cu 3d": 12, "Ga 4s": 4, "the rest": 17}, "states_at_the_fermi_level_per_eV_per_atom_of_its_element": {"Ba 5d": 0.79, "Cu 3d": 0.11, "Ga 4s": 0.051, "Ga 4p": 0.49}}, "ground_state": {"method": "r²SCAN", "program": "our DFT code", "energy_above_hull_meV_per_atom": 42, "magnetic_order": "none"}, "notes_on_the_results": {"notes": ["Within 1.5 eV of the Fermi level the density of states, per eV and atom and averaged over about 0.1 eV, is highest (0.53) at −0.35 eV. It stays above half of that from −1.08 to +1.08 eV. Within 1.5 eV of the Fermi level it is lowest (0.24) at +1.40 eV."]}, "run_times": {"this_property": ["Our DFT code, r²SCAN single point with density of states, 2 runs (12 atoms, 252 k-points, 1,573-point k-mesh for the density of states): 37 to 42 s each on 16 vCPUs (AMD EPYC).", "Of these, the runs added for the analysis of the shells (methods run: r²SCAN) used 11 vCPU-minutes.", "Of these, the runs added for the analysis of the Fermi level (methods run: r²SCAN) used 9.9 vCPU-minutes.", "A calculation may also rest on runs that weren't added for it."]}}